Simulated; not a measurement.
{"formula": "Nb3Au", "space_group": "Pm-3n", "property": "sound speeds, the Debye temperature, and rough estimates of the thermal conductivity", "method": {"name": "Christoffel's equation for sound, starting from the crystal as relaxed in vdW-DF-cx", "program": "VASP 6.6.1", "run_in": "vdW-DF-cx", "by_quantity": ["Debye temperature, longitudinal speed of sound, transverse speed of sound: vdW-DF-cx, from the elastic constants"], "in_general": "The elastic constants, from strained cells in the ground state's own method, give the speeds and the Debye temperature. Cahill's model gives the conductivity of a glass, and Slack's formula a rough one for the crystal, with no scattering calculated and the anharmonicity guessed from Poisson's ratio. In our test on 51 measured crystals, with r²SCAN's elastic constants, Slack's was typically off by a factor of 2.6, either way. The ground state's own program gives the stresses. Our own scripts fit the elastic constants to them, and apply the published formulas."}, "structure": {"cell": {"a": 5.184}, "sites": [["Nb", "6c", 0.25, 0, 0.5], ["Au", "2a", 0, 0, 0]], "relaxed_in": "vdW-DF-cx", "starting_structure": "a measured one from the Crystallography Open Database"}, "values": {"longitudinal_sound_speed_of_a_polycrystal_in_km/s": 5.05, "shear_sound_speed_of_a_polycrystal_in_km/s": 2.43, "Debye_mean_of_the_sound_speeds_in_km/s": 2.66, "highest_sound_speed_in_any_direction_in_km/s": 5.73, "lowest_sound_speed_in_any_direction_in_km/s": 1.92, "acoustic_impedance_of_a_polycrystal_in_MRayl": 57.2, "Debye_temperature_from_the_elastic_constants_in_K": 305, "least_lattice_thermal_conductivity_at_300_K_by_Cahill's_model_in_W/(m_K)": 0.75, "lattice_thermal_conductivity_at_300_K_by_Slack's_formula_in_W/(m_K)": null}, "notes_on_the_results": {"notes": ["Sound, from the elastic constants by VASP's vdW-DF-cx: in a polycrystal 5.05 km/s lengthwise and 2.43 in shear, from a bulk modulus of 199 GPa, a shear modulus of 67.2 GPa and a density of 11.34 g/cm³. Its acoustic impedance is 57.2 MRayl.", "The three waves' speeds in km/s are 5.73, 1.92 and 1.92 along a. Over all directions they range from 1.92 to 5.73.", "Debye temperature: 305 K, from a mean speed of 2.66 km/s, which is over the single crystal's directions and weights the slowest waves most.", "Cahill's model gives 0.75 W/(m K) at 300 K for the conductivity that its lattice would have as a glass, which is roughly the least that it could have.", "In vdW-DF-cx it is a metal, whose electrons carry and scatter heat, so Slack's estimate is left out."]}, "run_times": {"this_calculation": ["The learned potential PET-OMat, finite-difference Hessian to precondition DFT's relaxation, 2 runs (8 atoms): 14 s each on 4 vCPUs (AMD EPYC).", "VASP, vdW-DF-cx relaxation in a fixed cell for the elastic constants, 2 runs (8 atoms, 13×13×13 k-mesh, 4 steps): 29 to 33 min each on 16 vCPUs (AMD EPYC).", "Together these used 17 vCPU-hours."]}}